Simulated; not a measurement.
{"series": "Capture at the (+5/+4) level of Br on an anion's site, in several hosts", "what_changes": "the host", "about": "These values are gathered from the members' own records, and the series may have further members that aren't given here. A pair of members is compared in the methods that have both. The methods disagree on it if two put it in opposite orders, each by more than any stated margin, and it's otherwise too close to tell if one is within that margin. Signs are counted likewise. A percentage is null where the mean size is within the margin. Agreement between methods doesn't show that they're right.", "quantities": [{"quantity": "the level above the valence band, in eV", "methods_and_checks": ["DFT, in supercells of 120 to 224 sites, with the screened hybrid HSE06, r²SCAN with 1/ε∞ of exact exchange (DD-r²SCAN), the middle-range hybrid HISS and plain r²SCAN. Each has its own band edges and its own curves, along the line between the two charges' minima. A small v is a vacancy. HSE06's levels passed their lab check, missing 55 measured ones, mostly in Si, Ge and GaN, by 0.13 eV on average (10% of the gap), while HISS's and r²SCAN's failed it. HSE06's differences within a host missed by 0.14 eV, nearly their own mean size, its only three in oxides were about 0.4 eV too shallow, and no gate oxide or silicon nitride was checked."], "members": [{"member": "Br_O in monoclinic HfO₂", "note": "It lies on site 2 of O's 2 kinds (3 Hf at a mean 2.08 Å in the crystal). +4 is never the stable charge. Its own record has further notes. In Br_O(+5), Br has left its site. In Br_O(+4), Br has left its site. It's outside the gap in r²SCAN.", "HSE06": 0.31, "DD-r²SCAN": 0.57, "HISS": 0.78, "r²SCAN": -0.61}, {"member": "Br_O in α-Al₂O₃", "note": "+4 is never the stable charge. Its own record has further notes. In Br_O(+5), Br has left its site. In Br_O(+4), Br has left its site.", "HSE06": 1.19, "DD-r²SCAN": 2.06, "HISS": 1.79, "r²SCAN": 0.27}], "agreement": {"margin": 0.03, "all methods": {"on_each_member's_sign": {"agree": 1, "disagree": 1}, "on_each_pair's_order": {"agree": 1, "disagree": 0}}, "DD-r²SCAN against HSE06": {"on_each_member's_sign": {"agree": 2, "disagree": 0}, "on_each_pair's_order": {"agree": 1, "disagree": 0}, "mean_difference": 0.565, "mean_absolute_difference_as_percent_of_the_mean_size": 75.3, "mean_absolute_difference_in_changes_between_members_as_percent_of_their_mean_size": 69.3}, "HISS against HSE06": {"on_each_member's_sign": {"agree": 2, "disagree": 0}, "on_each_pair's_order": {"agree": 1, "disagree": 0}, "mean_difference": 0.535, "mean_absolute_difference_as_percent_of_the_mean_size": 71.3, "mean_absolute_difference_in_changes_between_members_as_percent_of_their_mean_size": 14.8}, "r²SCAN against HSE06": {"on_each_member's_sign": {"agree": 1, "disagree": 1}, "on_each_pair's_order": {"agree": 1, "disagree": 0}, "mean_difference": -0.92, "mean_absolute_difference_as_percent_of_the_mean_size": 122.7, "mean_absolute_difference_in_changes_between_members_as_percent_of_their_mean_size": 0.0}}}, {"quantity": "the mean of the two charges' relaxation energies, in eV", "methods_and_checks": ["DFT, in supercells of 120 to 224 sites, with the screened hybrid HSE06, r²SCAN with 1/ε∞ of exact exchange (DD-r²SCAN), the middle-range hybrid HISS and plain r²SCAN. Each has its own band edges and its own curves, along the line between the two charges' minima. A small v is a vacancy. These missed their lab check: 20 in HSE06, mostly in GaN, were too large by 0.17 eV on average (53% of their mean), as an offset and not a factor, though changes within a host were good to 28%."], "members": [{"member": "Br_O in monoclinic HfO₂", "note": "It lies on site 2 of O's 2 kinds (3 Hf at a mean 2.08 Å in the crystal). +4 is never the stable charge. Its own record has further notes. In Br_O(+5), Br has left its site. In Br_O(+4), Br has left its site. HSE06's and r²SCAN's rest on an extended curve.", "HSE06": 2.0, "DD-r²SCAN": 2.11, "HISS": 2.38}, {"member": "Br_O in α-Al₂O₃", "note": "+4 is never the stable charge. Its own record has further notes. In Br_O(+5), Br has left its site. In Br_O(+4), Br has left its site.", "HSE06": 2.19, "DD-r²SCAN": 2.46, "HISS": 2.47, "r²SCAN": 1.91}]}, {"quantity": "the classical barrier to capturing a hole, in eV, where the level is in the gap and the curves give one under 2.5", "methods_and_checks": ["DFT, in supercells of 120 to 224 sites, with the screened hybrid HSE06, r²SCAN with 1/ε∞ of exact exchange (DD-r²SCAN), the middle-range hybrid HISS and plain r²SCAN. Each has its own band edges and its own curves, along the line between the two charges' minima. A small v is a vacancy. These missed their lab check: half of 16 in HSE06 were 0.12 to 2.3 eV where the measured activation energy is under 0.09, so a high one doesn't show that the real capture is slow."], "members": [{"member": "Br_O in monoclinic HfO₂", "note": "It lies on site 2 of O's 2 kinds (3 Hf at a mean 2.08 Å in the crystal). +4 is never the stable charge. Its own record has further notes. In Br_O(+5), Br has left its site. In Br_O(+4), Br has left its site."}, {"member": "Br_O in α-Al₂O₃", "note": "+4 is never the stable charge. Its own record has further notes. In Br_O(+5), Br has left its site. In Br_O(+4), Br has left its site.", "DD-r²SCAN": 0.03, "HISS": 0.07}]}]}